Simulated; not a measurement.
{"formula": "MgInGa3", "space_group": "P2_1/c", "property": "plasma frequency and Fermi velocity", "method": {"name": "r²SCAN", "program": "The DFT code and BoltzTraP2 26.3.1", "known_error": "In our tests on 28 metals, its plasma frequencies missed the measured ones by 13% in the median and were mostly too high, most of all in the magnets Fe and FeSn, at 1.7 and 2.6 times the measured."}, "notes": ["BoltzTraP2 interpolated the bands from 7578 irreducible k-points. The sums over the Fermi surface are at 300 K, without spin–orbit coupling. The plasma frequency is Drude's, unscreened. All electrons are taken to have one mean free path λ, which isn't calculated. Correlations that make electrons heavier are left out."], "caution": "The crystal's structure or ground state is in some doubt; see the notes after the results.", "values": {"plasma_frequency_eV": 4.8, "rms_fermi_velocity_1e5_m_per_s": 7.72, "resistivity_times_mean_free_path_1e-16_ohm_m2": 17.6, "lowest_plasma_frequency_eV": 3.7, "highest_plasma_frequency_eV": 5.65, "resistivity_times_mean_free_path_along_best_axis_1e-16_ohm_m2": 13.3, "resistivity_times_mean_free_path_along_worst_axis_1e-16_ohm_m2": 26.5}, "structure": {"cell": {"a": 9.514, "b": 5.438, "c": 8.12, "beta": 99.16}, "sites": [["Mg", "4e", 0.1427, 0.2481, 0.0271], ["In", "4e", 0.4221, 0.0239, 0.8223], ["Ga", "4e", 0.0519, 0.5945, 0.2585], ["Ga", "4e", 0.2055, 0.7483, 0.0379], ["Ga", "4e", 0.3114, 0.5131, 0.8091]], "relaxed_in": "r²SCAN", "starting_structure": "a calculated one from the Alexandria database"}, "ground_state": {"method": "r²SCAN", "program": "dft", "energy_above_hull_meV_per_atom": 73, "magnetic_order": "none"}, "notes_on_the_results": {"notes": ["The plasma frequency is 5.65 eV along b, 4.85 at 3° from a and 3.70 at 3° from the normal to the ab plane, with a root mean square of 4.80. On their own k-mesh, these sums have 0.31 states per eV and atom at the Fermi level.", "The resistivity times λ is 13.3 × 10⁻¹⁶ Ω m² along b, 17.3 at 6° from a and 26.5 at 6° from the normal to the ab plane, with a harmonic mean of 17.6.", "The remaining notes are on the crystal's structure and ground state.", "The crystal's relaxation moved far from the starting structure."]}, "run_times": {"this_property": ["r²SCAN single point with band energies, 16 runs (20 atoms, 120 k-points): from 27 s (bands at 56 k-points) to 4.5 min (bands at 1,516 k-points) on 16 vCPUs, summing to 34 min.", "BoltzTraP2, band interpolation and Boltzmann transport, 5 runs (20 atoms, 8 bands): from 4 s (140 irreducible k-points) to 37 s (2,712 irreducible k-points) on 4 vCPUs (AMD EPYC), summing to 60 s.", "BoltzTraP2, band interpolation and Boltzmann transport (20 atoms, 8 bands, 7,578 irreducible k-points): 2.2 min on 32 vCPUs (AMD EPYC).", "Together these used 10 vCPU-hours."]}}